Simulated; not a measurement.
{"formula": "K3Tl3CaI8", "space_group": "R-3m", "property": "relaxed structure and formation energy", "method": {"name": "r²SCAN+rVV10", "program": "our DFT code"}, "notes": ["A learned potential took the relaxation's first steps, and DFT finished it. No distortion of lower symmetry was looked for, except any that an order of spins or orbitals brings, so the crystal may be unstable against one.", "The values with spin–orbit coupling rest on a further run, with no atom moved. All the others leave it out. In our tests on six compounds, our DFT code and VASP differed by 0.01 eV per atom on average in the coupling's effect on the formation energy.", "The hull is built from a list of measured and predicted phases of these elements, in the same method. Most of those were relaxed by a learned potential and then loosely by DFT, which in a few left the potential's cell as it was.", "Without spin–orbit coupling, which lowers free atoms of Tl, Pb, Bi and Po, the cohesive energy is too high.", "A label such as I1 counts that element's sites, in the structure's order.", "The formation energy is relative to bcc K, hcp Tl, fcc Ca and solid I₂.", "Our list of phases has no other structure of this formula, so none was compared.", "Without spin–orbit coupling, the gap in r²SCAN+rVV10 of a halide of Tl or Pb is typically about 10% too narrow.", "With spin–orbit coupling a gap in r²SCAN+rVV10 is usually too narrow, so it needn't be nearer the real one than the gap without."], "structure": {"cell": {"a": 9.828, "c": 24.058}, "sites": [["K", "9d", 0.5, 0, 0.5], ["Tl", "9e", 0.5, 0, 0], ["Ca", "3b", 0, 0, 0.5], ["I", "6c", 0, 0, 0.2493], ["I", "18h", 0.1517, 0.8483, 0.5758]], "relaxed_in": "r²SCAN+rVV10", "before_relaxation": {"source": "a calculated one from the Alexandria database", "space_group": "R-3m", "cell": {"a": 10.05, "c": 24.513}, "sites": [["K", "9d", 0.5, 0, 0.5], ["Tl", "9e", 0.5, 0, 0], ["Ca", "3b", 0, 0, 0.5], ["I", "6c", 0, 0, 0.2494], ["I", "18h", 0.1493, 0.8507, 0.575]]}}, "values": {"formation_energy_eV_per_atom": -1.316, "energy_above_hull_meV_per_atom": 27, "cohesive_energy_eV_per_atom": 2.89, "band_gap_eV": 3.55, "gap_is_direct": true, "least_direct_gap_eV": 3.55, "density_g_per_cm3": 4.42, "volume_Å3_per_atom": 44.72, "magnetic_order": "none", "formation_energy_with_spin_orbit_eV_per_atom": -1.271, "band_gap_with_spin_orbit_eV": 3.13, "least_direct_gap_with_spin_orbit_eV": 3.13, "dimensions_of_bonding": 3, "is_polar": false, "nearest_neighbours_Å": {"Ca–I": 3.16, "K–I": 3.46, "Tl–I": 3.48}, "neighbours": {"K": "6 I (2 at 3.46 and 4 at 3.49 Å) [KI₆ octahedron, angles 80 to 100°]", "Tl": "6 I (2 at 3.48 and 4 at 3.49 Å) [TlI₆ octahedron, angles 80 to 100°]", "Ca": "6 I at 3.16 Å [CaI₆ octahedron]", "I1": "3 K at 3.46 Å and 3 Tl at 3.48 Å", "I2": "1 Ca at 3.16 Å, 2 K at 3.49 Å and 2 Tl at 3.49 Å"}, "lowest_mixture_of_other_formulas": [{"formula": "Tl4CaI6", "space_group": "Pbam", "share_of_atoms": 0.55, "formation_energy_eV_per_atom": -1.04, "structure_is_by_analogy": true}, {"formula": "KI", "space_group": "Fm-3m", "share_of_atoms": 0.367, "formation_energy_eV_per_atom": -1.693, "structure_is_from": "the Materials Project"}, {"formula": "KCaI3", "space_group": "Cmcm", "share_of_atoms": 0.083, "formation_energy_eV_per_atom": -1.798, "structure_is_from": "the Materials Project"}], "energy_above_that_mixture_meV_per_atom": 27}, "notes_on_the_results": {"notes": ["Through its 6 I, Tl shares edges with 4 Tl and 2 Ca. Through its 6 I, Ca shares edges with 6 Tl. That count leaves out K.", "No moments survive from a start with parallel spins.", "The band gap is direct, at the zone-boundary point k = (0, 0, 1.5). Here k is in the reciprocal axes of the conventional cell."], "on_the_method": {"known_error": "On compounds with a large volume per atom in our tests, it missed measured formation enthalpies by 0.06 eV per atom and volumes by 1.7% on average. Its competing phases and elements may have used any of our builds. Put on one zero, their energies agreed within 0.13 meV per atom in nine of ten, but about one magnetic run in fifty ended in another state."}}, "run_times": {"relaxation_and_ground_state": ["The learned potential PET-MAD, first guess at the structure, which DFT may not use (15 atoms): 8 s on 4 vCPUs (AMD EPYC).", "Our DFT code, r²SCAN+rVV10 single point, 2 runs (15 atoms): 20 s (2×2×2 k-mesh) and 36 s (16 k-points, spin-polarised) on 4 vCPUs (Intel Xeon).", "Our DFT code, r²SCAN+rVV10 relaxation, 2 runs (15 atoms): 8 s (16 k-points, 5 steps) and 8 s (4×4×4 k-mesh, 2 steps) on 16 vCPUs.", "Our DFT code, r²SCAN+rVV10 single point with band energies, 2 runs (15 atoms, 16 k-points): 14 s (bands at 33 k-points) and 19 s (bands at 32 k-points) on 16 vCPUs (Intel Xeon).", "Our DFT code, r²SCAN+rVV10+SOC single point with band energies, 2 runs (15 atoms, 2×2×2 k-mesh): 16 s (with a search for the band edges over many further k-points) and 32 s (bands at 8 k-points) on 16 vCPUs (Intel Xeon).", "Together these used 30 vCPU-minutes."]}}